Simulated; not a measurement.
{"formula": "CsTl2CeCl6", "space_group": "P2_1/c", "property": "relaxed structure and formation energy", "method": {"name": "r²SCAN+U (U = 1 eV on Ce)", "program": "dft", "known_error": "On oxides and halides of Ce and uranium in our tests, it missed measured formation enthalpies by 0.04 eV per atom on average."}, "notes": ["A learned potential took the relaxation's first steps, and DFT finished it. No distortion of lower symmetry was looked for, except any that an order of spins or orbitals brings, so the crystal may be unstable against one.", "The values with spin–orbit coupling rest on a further run, with no atom moved and the spins started along c. All the others leave it out.", "The hull is built from a list of measured and predicted phases of these elements, in the same method. Most of those were relaxed by a learned potential and then loosely by DFT, which in a few left the potential's cell as it was.", "The energies of the metals with a U, and of O₂, F₂ and Cl₂, each have a shift that is fitted to measured formation enthalpies.", "A label such as Cl1 counts that element's sites, in the structure's order.", "The formation energy is relative to bcc Cs, hcp Tl, Ce's fitted energy and Cl₂'s fitted energy.", "Our list of phases has no other structure of this formula, so none was compared.", "The electrons with a U may settle in several states, and this is the lowest that a search found in this cell. The moment on Ce is the spin alone, without the orbital moment, which opposes the spin and is usually larger.", "The formation energy isn't corrected for spin–orbit coupling.", "In our tests on UO₂, CeO₂ and CeF₃, the gap in r²SCAN+U was about 1 to 3 eV too narrow (against the measured gaps in Chen and Kaltsoyannis, J. Phys. Chem. C 126, 11426, 2022; Lukens et al., Chemical Science, 2023; and Itoh et al., Journal of Luminescence, 2009).", "r²SCAN+U can choose the wrong magnetic order, or give one to a crystal that really has none."], "caution": "Some of these results are doubtful; see the notes after them.", "structure": {"cell": {"a": 7.559, "b": 8.74, "c": 12.854, "beta": 121.72}, "sites": [["Cs", "2a", 0, 0, 0], ["Tl", "4e", 0.2038, 0.0566, 0.7253], ["Ce", "2d", 0.5, 0, 0.5], ["Cl", "4e", 0.155, 0.1509, 0.4708], ["Cl", "4e", 0.2347, 0.7466, 0.8852], ["Cl", "4e", 0.4306, 0.1092, 0.2791]], "relaxed_in": "r²SCAN+U (U = 1 eV on Ce)", "before_relaxation": {"source": "a calculated one from the Alexandria database", "space_group": "P2_1/c", "cell": {"a": 7.715, "b": 8.713, "c": 13.42, "beta": 122.75}, "sites": [["Cs", "2a", 0, 0, 0], ["Tl", "4e", 0.207, 0.0491, 0.7187], ["Ce", "2d", 0.5, 0, 0.5], ["Cl", "4e", 0.1628, 0.1528, 0.4736], ["Cl", "4e", 0.2352, 0.7477, 0.8902], ["Cl", "4e", 0.4196, 0.1053, 0.2835]]}}, "values": {"formation_energy_eV_per_atom": -2.012, "energy_above_hull_meV_per_atom": 32, "band_gap_eV": 2.17, "gap_is_direct": true, "least_direct_gap_eV": 2.17, "density_g_per_cm3": 4.11, "volume_Å3_per_atom": 36.12, "magnetic_order": "ferromagnetic", "kind_of_order_is_decided_in_this_method": false, "net_moment_μB_per_formula_unit": 1.0, "band_gap_with_spin_orbit_eV": 2.08, "dimensions_of_bonding": 3, "is_polar": false, "nearest_neighbours_Å": {"Ce–Cl": 2.77, "Tl–Cl": 3.13, "Cs–Cl": 3.36}, "neighbours": {"Cs": "6 Cl (2 at 3.36, 2 at 3.48 and 2 at 3.60 Å)", "Tl": "6 Cl at 3.13 to 3.33 Å", "Ce": "6 Cl (4 at 2.77 and 2 at 2.78 Å) [CeCl₆ octahedron, angles 86 to 94°]", "Cl1": "1 Ce at 2.77 Å, 2 Tl at 3.13 and 3.20 Å and 1 Cs at 3.36 Å", "Cl2": "1 Ce at 2.78 Å, 2 Tl at 3.29 and 3.33 Å and 1 Cs at 3.60 Å", "Cl3": "1 Ce at 2.77 Å, 2 Tl at 3.15 and 3.27 Å and 1 Cs at 3.48 Å"}, "lowest_mixture_of_other_formulas": [{"formula": "Cs2CeCl5", "space_group": "Pnma", "share_of_atoms": 0.4, "formation_energy_eV_per_atom": -2.544, "structure_is_by_analogy": true}, {"formula": "Tl2CeCl5", "space_group": "Pnma", "share_of_atoms": 0.4, "formation_energy_eV_per_atom": -1.983, "structure_is_from": "Alexandria"}, {"formula": "TlCl", "space_group": "Cmcm", "share_of_atoms": 0.2, "formation_energy_eV_per_atom": -1.166, "structure_is_from": "the Materials Project"}], "energy_above_that_mixture_meV_per_atom": 32}, "notes_on_the_results": {"notes": ["Through its 6 Cl, Tl shares edges with 1 Tl and 2 Ce, and corners with 4 Tl (Tl–Cl–Tl 115 to 141°) and 2 Ce. Through its 6 Cl, Ce shares edges with 4 Tl, and corners with 4 Tl. That count leaves out Cs.", "The magnetic order is undecided, since the lowest states are too close to rank with confidence. The spins lie 7.6 Å or more apart and hardly couple, so they would be paramagnetic at all but the lowest temperatures.", "Occupations of the f shells' natural orbitals, out of 1 for each spin, with U = 1 eV on Ce: Ce, majority 1.00, 0.03 × 3, 0.01 × 3 and minority 0.02 × 3, 0.01 × 3, 0.00.", "The band gap is direct, at the zone-boundary point k = (0.5, 0, 0). Both edges of the gap belong to the majority spin. Here k is in the reciprocal axes of the conventional cell."]}, "run_times": {"relaxation_and_ground_state": ["The learned potential PET-MAD, first guess at the structure, which DFT may not use (20 atoms): 16 s on 4 vCPUs (AMD EPYC).", "r²SCAN+U single point, 6 runs (20 atoms): from 30 s (8 k-points, spin-polarised, light settings) to 2.6 min (12 k-points, spin-polarised) on 4 vCPUs (Intel Xeon), summing to 8.4 min.", "r²SCAN+U single point, 8 runs (spin-polarised, light settings): from 19 s (20 atoms, 12 k-points) to 35 s (40 atoms, 9 k-points) on 16 vCPUs (Intel Xeon), summing to 3.6 min.", "r²SCAN+U search for the lowest filling of the orbitals, 2 runs (20 atoms, 4 k-points, spin-polarised, light settings): 89 s to 5.2 min each on 4 vCPUs (Intel Xeon).", "r²SCAN+U relaxation, 3 runs (20 atoms, spin-polarised): from 3.4 min to 7.0 min (both of those: 60 k-points, 2 steps) on 16 vCPUs (Intel Xeon), summing to 14 min.", "r²SCAN+U single point with band energies, 3 runs (20 atoms, spin-polarised): from 44 s (12 k-points, bands at 14 k-points) to 2.5 min (60 k-points, bands at 39 k-points) on 16 vCPUs (Intel Xeon), summing to 5.2 min.", "r²SCAN+U+SOC single point with band energies (20 atoms, 12 k-points, bands at 14 k-points): 4.9 min on 16 vCPUs (Intel Xeon).", "Together these used 8.5 vCPU-hours."]}}